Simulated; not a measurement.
{"formula": "Sm2Mn3Sb4S12", "space_group": "P-1", "property": "relaxed structure and ground state", "method": {"name": "MS2", "program": "VASP 6.6.1", "in_general": "The crystal is relaxed with density functional theory in VASP, a plane-wave PAW code, using MS2, a meta-GGA functional, with spin. DFT starts from a learned potential's guess (PET-MAD or PET-OMat) where that lies near the starting structure, and from the starting structure too where the guess goes far. A few collinear magnetic orders are tried wherever a moment survives, and the relaxation keeps the starting symmetry unless such an order lowers it. All this is at 0 K, for perfectly ordered crystals, without zero-point energy, spin–orbit coupling, a Hubbard U or long-range dispersion forces. VASP gives the energies, forces and stresses, and our own optimiser moves the atoms and the cell, with the stress corrected for the finite cutoff. In our tests, runs on one structure settled in states up to 0.17 eV per atom apart, and volumes were up to 8% too small.", "caveats": ["Sm's empty 4f level may really lie below the conduction band, and narrow the gap.", "Holding 4f in the core can leave false steps in formation energy against La and Lu, which keep it in the valence. We haven't measured them in MS2. A frozen 4f shell overstates the lanthanides' contraction. In our r²SCAN tests against measured cells, insulators' volumes were typically 2% too large with Pr or Nd and 1 to 2% too small with Dy to Tm, against 0.5% too large with Y, La or Lu.", "Our PAW files hold the 4f electrons of Sm in the core, as those of a trivalent ion, so its 4f moments and levels are left out unless a method treats that shell by name."]}, "notes": ["Sm is calculated as trivalent, with its 4f electrons held in the core, so their moment and levels are left out.", "Holding 4f in the core can leave false steps in formation energy against La and Lu, which keep it in the valence. We haven't measured them in MS2. A frozen 4f shell overstates the lanthanides' contraction. In our r²SCAN tests against measured cells, insulators' volumes were typically 2% too large with Pr or Nd and 1 to 2% too small with Dy to Tm, against 0.5% too large with Y, La or Lu. Sm's empty 4f level may really lie below the conduction band, and narrow the gap."], "structure": {"cell": {"a": 3.856, "b": 10.108, "c": 12.05, "alpha": 93.34, "beta": 98.71, "gamma": 100.74}, "sites": [["Sm", "2i", 0.1101, 0.3441, 0.8621], ["Mn", "1a", 0, 0, 0], ["Mn", "2i", 0.2231, 0.9901, 0.3824], ["Sb", "2i", 0.2791, 0.7337, 0.817], ["Sb", "2i", 0.476, 0.3376, 0.5482], ["S", "2i", 0.0778, 0.4733, 0.6525], ["S", "2i", 0.1379, 0.0835, 0.1971], ["S", "2i", 0.1859, 0.8603, 0.5462], ["S", "2i", 0.2691, 0.4435, 0.1014], ["S", "2i", 0.4178, 0.8183, 0.0239], ["S", "2i", 0.4714, 0.1971, 0.7103]], "relaxed_in": "MS2", "starting_structure": "a measured one from the Crystallography Open Database", "before_relaxation": {"space_group": "C2/m", "cell": {"a": 19.878, "b": 3.903, "c": 14.875, "beta": 126.63}, "sites": [["Sm", "4i", 0.24, 0, 0.1333], ["Mn", "2a", 0, 0, 0], ["Mn", "4i", 0.1987, 0, 0.3779], ["Sb", "4i", 0.1056, 0, 0.551], ["Sb", "4i", 0.4627, 0, 0.1893], ["S", "4i", 0.0561, 0, 0.1966], ["S", "4i", 0.1702, 0, 0.8946], ["S", "4i", 0.2549, 0, 0.7081], ["S", "4i", 0.348, 0, 0.5503], ["S", "4i", 0.3959, 0, 0.9754], ["S", "4i", 0.4107, 0, 0.346]]}}, "values": {"volume_Å3_per_atom": 21.64, "density_g_per_cm3": 4.89, "formation_energy_eV_per_atom": -0.899, "band_gap_eV": 0.99, "least_direct_gap_eV": 1.24, "magnetic_order_without_4f_moments": "antiferromagnetic", "net_spin_moment_without_4f_moments_μB_per_formula_unit": 0.0, "largest_atomic_spin_moment_without_4f_moments_μB": 4.19}, "measured": ["Measured at an unlisted temperature, in space group C2/m: a = 19.878 Å, b = 3.903 Å, c = 14.875 Å and β = 126.63° (Zhao et al., Inorganic Chemistry, 2010; COD 4316011). The relaxed volume is 1.9% smaller. The relaxed crystal is less symmetric than the measured one: its cell's shape differs by strains of up to 0.8%, and its atoms are displaced by up to 0.18 Å."], "notes_on_the_results": {"notes": ["Relaxed Sm₂Mn₃Sb₄S₁₂: space group P-1, 21 atoms in the primitive cell, 21.64 Å³ per atom, 4.89 g/cm³", "The crystal began in space group C2/m with 21 atoms in the primitive cell, and lost some of that symmetry.", "Neighbours: Sm has 8 S at 2.86 to 2.95 Å. Mn1 and Mn2 have 6 S at 2.42 to 2.99 Å [MnS₆ octahedron, uneven bonds, angles 83 to 99°]. Sb1 has 6 S at 2.53 to 3.10 Å [1 more S at 3.57 Å]. Sb2 has 5 S at 2.48 to 2.96 Å. S1 has 3 Sb (1 at 2.56, 1 at 2.64 and 1 at 3.10 Å) and 1 Sm at 2.91 Å. S2 has 2 Mn at 2.42 and 2.47 Å and 2 Sb at 2.66 and 2.67 Å. S3 has 3 Mn (1 at 2.44, 1 at 2.49 and 1 at 2.58 Å) and 2 Sb at 2.86 and 2.96 Å. S4 has 2 Sb at 2.84 Å and 3 Sm (2 at 2.86 and 1 at 2.93 Å). S5 and S6 have 1 Sb at 2.48 to 2.53 Å, 2 Mn at 2.66 to 2.99 Å and 2 Sm at 2.92 to 2.95 Å. The shortest Mn–Mn distance is 3.25 Å, Sb–Sb 3.53 Å, Mn–Sb 3.79 Å, Sm–Sm 3.86 Å, Sm–Mn 3.92 Å and Sm–Sb 3.95 Å.", "Formation energy: −0.899 eV per atom, from rhombohedral Sm (space group R-3m), antiferromagnetic distorted δ-Mn (space group I4/mmm, not its usual form), rhombohedral Sb (space group R-3m) and orthorhombic S₈ (space group Fddd).", "Magnetism: antiferromagnetic, with no net moment. Spins are opposed in all of the Mn2–Mn2 pairs at 3.25 Å and in none at 3.54 Å. The spins form alternating (102) layers, 2.9 Å apart. The moments within atomic spheres, whose radii are about 0.4 of each atom's shortest bond and so grow with it, are Mn1 ±4.19, Mn2 ±4.17 μB. Sm's 4f moment is left out, since its 4f electrons are held in the core.", "This is the lowest state found from 11 collinear starts. On the structure relaxed from parallel spins, rougher runs with fewer k-points give the states these energies in meV per Mn, by the share of pairs that are opposed: this order (half of Mn2–Mn2 at 3.51 Å, all of Mn1–Mn2 at 4.52 Å and half of Mn1–Mn1 at 10.12 Å), −34; all of Mn2–Mn2 at 3.51 Å, all of Mn1–Mn2 at 4.52 Å and all of Mn1–Mn1 at 10.12 Å, −29; all of Mn2–Mn2 at 3.51 Å, all of Mn1–Mn2 at 4.52 Å and none of Mn1–Mn1 at 10.12 Å, −28; parallel, 0. With each relaxed and with the full k-points, this state lies 41 meV per Mn below parallel spins. The list leaves out further states, from −24 up.", "Band gap (MS2): 0.99 eV, indirect. The least direct gap is 1.24 eV. That is in the zone of the magnetic cell, which is twice as large as the crystal's primitive cell and folds its bands."]}, "run_times": {"this_calculation": ["The learned potential PET-OMat, first guess at the structure, which DFT may not use (21 atoms): 16 s on 4 vCPUs (AMD EPYC).", "VASP, MS2 single point, 16 runs (spin-polarised): from 7.7 min (21 atoms, 12 k-points, light settings) to 56 min (21 atoms, 80 k-points) on 16 vCPUs, summing to 8.5 h.", "VASP, MS2 single point (42 atoms, 24 k-points, spin-polarised): 55 min on 32 vCPUs (Intel Xeon).", "The learned potential PET-OMat, finite-difference Hessian to precondition DFT's relaxation, 2 runs: 10 s (21 atoms) and 15 s (42 atoms) on 4 vCPUs (AMD EPYC).", "VASP, MS2 relaxation, 2 runs (spin-polarised): 36 min (21 atoms, 24 k-points, 4 steps) and 3.0 h (42 atoms, 12 k-points, 6 steps) on 32 vCPUs.", "VASP, MS2 single point with band energies (42 atoms, 24 k-points, bands at 128 k-points, spin-polarised): 3.5 h on 32 vCPUs (AMD EPYC).", "Together these used 393 vCPU-hours."]}}